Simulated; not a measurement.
{"formula": "SrAu2F8", "space_group": "I-4", "property": "elastic stiffness", "method": {"name": "r²SCAN, from the stresses under strains of about 1% with the atoms relaxed, at 0 K", "program": "dft", "known_error": "In our tests of r²SCAN on semiconductors and insulators without moments, the bulk modulus was typically 6% from the measured one (167 crystals), and the shear modulus 4%, mostly too high (57)."}, "notes": ["The constants are the independent ones, in Voigt's notation, with x along a and y in the plane of a and b.", "The first three moduli are a polycrystal's, as Hill's means of Reuss's and Voigt's bounds, and they give the sound speeds and the Debye temperature. The hydrostatic bulk modulus is a single crystal's, in the limit of zero pressure. The minimum conductivity is Cahill's estimate of what vibrations alone would carry in the same solid fully disordered, at high temperature, and isn't the crystal's.", "An elastically stable crystal can still have unstable vibrations.", "The values leave out spin–orbit coupling.", "The remaining notes are on the crystal's structure and ground state.", "In our tests on compounds of Rh, Ir, Pd, Pt or Au with oxygen or a halogen, the gap in r²SCAN was typically 30 to 50% narrower than HSE06's, which may itself be too wide.", "With spin–orbit coupling a gap in r²SCAN is usually too narrow, so it needn't be nearer the real one than the gap without."], "caution": "The crystal's structure or ground state is in some doubt; see the notes after the results.", "structure": {"cell": {"a": 9.549, "c": 7.326}, "sites": [["Sr", "2a", 0, 0, 0], ["Sr", "2c", 0, 0.5, 0.25], ["Au", "8g", 0.1651, 0.225, 0.6226], ["F", "8g", 0.0142, 0.8347, 0.7173], ["F", "8g", 0.0509, 0.7604, 0.2828], ["F", "8g", 0.1005, 0.5904, 0.9618], ["F", "8g", 0.1532, 0.2247, 0.0252]], "relaxed_in": "r²SCAN", "starting_structure": "a calculated one from the Open Quantum Materials Database"}, "values": {"bulk_modulus_GPa": 27.7, "shear_modulus_GPa": 8.9, "young_modulus_GPa": 24.0, "poisson_ratio": 0.36, "elastically_stable": true, "elastic_constants_GPa": {"C11": 43.2, "C12": 24.5, "C13": 21.4, "C33": 32.3, "C44": 8.6, "C66": 14.8, "C16": -6.9}, "density_g_per_cm3": 6.3, "hydrostatic_bulk_modulus_GPa": 27.2, "bulk_modulus_bounds_GPa": [27.2, 28.1], "shear_modulus_bounds_GPa": [7.9, 9.8], "universal_anisotropy_index": 1.3, "bulk_over_shear_modulus": 3.12, "young_moduli_along_x_y_z_GPa": [18.7, 18.7, 18.8], "linear_compressibilities_along_x_y_z_per_TPa": [8.58, 8.58, 19.6], "longitudinal_sound_speed_km_per_s": 2.5, "transverse_sound_speed_km_per_s": 1.19, "mean_sound_speed_km_per_s": 1.33, "debye_temperature_K": 160, "minimum_lattice_thermal_conductivity_W_per_m_K": 0.44}, "ground_state": {"method": "r²SCAN", "program": "dft", "energy_above_hull_meV_per_atom": 0, "magnetic_order": "none"}, "notes_on_the_results": {"notes": ["The remaining notes are on the crystal's structure and ground state.", "Learned potentials relaxed some other structures of this formula and put them higher, and DFT didn't calculate them, so one may still be lower."]}, "run_times": {"this_property": ["r²SCAN relaxation in a fixed cell for the elastic constants, 5 runs (22 atoms, 4×4×4 k-mesh): from 14 s (1 step) to 1.9 min (5 steps) on 16 vCPUs (Intel Xeon), summing to 4.7 min."]}}